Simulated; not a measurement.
{"formula": "SnS2", "space_group": "P-3m1", "property": "relaxed structure and ground state", "method": {"name": "vdW-DF2", "program": "VASP 6.6.1", "in_general": "The crystal is relaxed with density functional theory in VASP, a plane-wave PAW code, using vdW-DF2, a nonlocal van der Waals functional, with spin. DFT starts from a learned potential's guess (PET-MAD or PET-OMat) where that lies near the starting structure, and from the starting structure too where the guess goes far. A few collinear magnetic orders are tried wherever a moment survives, and the relaxation keeps the starting symmetry unless such an order lowers it. All this is at 0 K, for perfectly ordered crystals, without zero-point energy, spin–orbit coupling or a Hubbard U. VASP gives the energies, forces and stresses, and our own optimiser moves the atoms and the cell, with the stress corrected for the finite cutoff."}, "structure": {"cell": {"a": 3.832, "c": 6.063}, "sites": [["Sn", "1a", 0, 0, 0], ["S", "2d", "1/3", "2/3", 0.2474]], "relaxed_in": "vdW-DF2", "starting_structure": "a measured one from the Crystallography Open Database", "before_relaxation": {"space_group": "P-3m1", "cell": {"a": 3.646, "c": 5.893}, "sites": [["Sn", "1a", 0, 0, 0], ["S", "2d", "1/3", "2/3", 0.2473]]}}, "values": {"volume_Å3_per_atom": 25.7, "density_g_per_cm3": 3.94, "formation_energy_eV_per_atom": -0.35, "band_gap_eV": 0.89, "least_direct_gap_eV": 0.89, "magnetic_order": "none"}, "measured": ["Measured at 294 K: a = 3.646 Å and c = 5.893 Å (Dalton transactions, 2016; COD 7038079). The relaxed volume is 13.7% larger. In the measured cell, the relaxed fractional coordinates put every atom within 0.01 Å of its measured place."], "notes_on_the_results": {"notes": ["Relaxed SnS₂: space group P-3m1, 3 atoms in the primitive cell, 25.70 Å³ per atom, 3.94 g/cm³", "Neighbours: Sn has 6 S at 2.67 Å [SnS₆ octahedron]. S has 3 Sn at 2.67 Å. The shortest Sn–Sn distance is 3.83 Å.", "The strongest bonds, judged by their lengths, form layers, and the shortest contact between those is S–S at 3.78 Å.", "Formation energy: −0.350 eV per atom, from grey Sn (space group Fd-3m) and orthorhombic S₈ (space group Fddd).", "Magnetism: no moments survive from a start with parallel spins.", "Band gap (vdW-DF2): 0.89 eV, direct, at Γ. The valence bands are as high at a point near k = (0.05, 0.05, 0), to within 0.01 eV. Here k is in the reciprocal axes of the conventional cell."]}, "run_times": {"this_calculation": ["The learned potential PET-MAD, first guess at the structure, which DFT may not use (3 atoms): 9 s on 4 vCPUs (Intel Xeon).", "VASP, vdW-DF2 single point (3 atoms, 75 k-points, spin-polarised, light settings): 19 s on 16 vCPUs (AMD EPYC).", "The learned potential PET-OMat, finite-difference Hessian to precondition DFT's relaxation, 3 runs (3 atoms): 8 to 9 s each on 4 vCPUs (AMD EPYC), summing to 25 s.", "VASP, vdW-DF2 relaxation, 3 runs (3 atoms): from 34 s (144 k-points, 3 steps) to 83 s (288 k-points, 3 steps) on 16 vCPUs (AMD EPYC), summing to 2.7 min.", "VASP, vdW-DF2 single point with band energies (3 atoms, 288 k-points, bands at 217 k-points): 35 s on 16 vCPUs (AMD EPYC).", "Together these used 60 vCPU-minutes."]}}